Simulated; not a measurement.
{"formula": "Ba2Ge", "space_group": "Fm-3m", "property": "Bader charges", "method": {"name": "r²SCAN, with Bader's analysis of the density", "program": "our DFT code", "known_error": "In our tests on over 100 crystals, our DFT code's and VASP's mean charges of an element differed by 0.01 e in the median, and by about 0.3 e at most, in perchlorates, where our DFT code's match a calculation with all the electrons."}, "notes": ["A Bader charge is not an oxidation state: in a salt it's usually smaller, and in an alloy it also counts how the atoms share the space.", "Our own script averages the atoms' charges, and gives any maximum of the density on a bond between two like atoms of a non-metal or metalloid to those atoms."], "caution": "The crystal's structure or ground state is in some doubt; see the notes after the results.", "structure": {"cell": {"a": 8.019}, "sites": [["Ba", "8c", 0.25, 0.25, 0.25], ["Ge", "4a", 0, 0, 0]], "relaxed_in": "r²SCAN", "starting_structure": "a calculated one from the Alexandria database"}, "values": {"mean_charges_e": {"Ba": 1.13, "Ge": -2.25}, "mean_basin_volumes_Å3": {"Ba": 35.5, "Ge": 58.0}}, "ground_state": {"method": "r²SCAN", "program": "our DFT code", "energy_above_hull_meV_per_atom": 37, "magnetic_order": "none"}, "notes_on_the_results": {"notes": ["The remaining notes are on the crystal's structure and ground state.", "The crystal lies 37 meV per atom above another structure of this formula, a measured one (COD 7222934) in space group Pnma.", "In r²SCAN, a gap as narrow as this crystal's is often half the real one, or less."]}, "run_times": {"this_property": ["Our DFT code, r²SCAN single point with Bader charges (3 atoms, 7×7×7 k-mesh): 10 s on 4 vCPUs (Intel Xeon)."]}}